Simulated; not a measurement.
{"formula": "ZrNi2", "space_group": "Fd-3m", "property": "Bader charges", "method": {"name": "r²SCAN, with Bader's analysis of the density", "program": "our DFT code", "known_error": "In our tests on over 100 crystals, our DFT code's and VASP's mean charges of an element differed by 0.01 e in the median, and by about 0.3 e at most, in perchlorates, where our DFT code's match a calculation with all the electrons."}, "notes": ["A Bader charge is not an oxidation state: in a salt it's usually smaller, and in an alloy it also counts how the atoms share the space.", "Our own script averages the atoms' charges, and gives any maximum of the density on a bond between two like atoms of a non-metal or metalloid to those atoms.", "Electrons between the atoms, as in an electride, count as an atom's unless the density has a maximum there.", "The remaining notes are on the crystal's structure and ground state.", "A real form can lie above another if it is made at high pressure or temperature. DFT can also misrank two forms, as r²SCAN puts rutile above anatase, and hcp Co above bcc."], "values": {"mean_charges_e": {"Zr": 1.43, "Ni": -0.72}, "mean_basin_volumes_Å3": {"Zr": 13.8, "Ni": 13.8}}, "structure": {"origin_choice": 2, "cell": {"a": 6.913}, "sites": [["Zr", "8a", 0.125, 0.125, 0.125], ["Ni", "16d", 0.5, 0.5, 0.5]], "relaxed_in": "r²SCAN", "starting_structure": "a calculated one from the Materials Project"}, "ground_state": {"method": "r²SCAN", "program": "our DFT code", "energy_above_hull_meV_per_atom": 56, "magnetic_order": "none"}, "notes_on_the_results": {"notes": ["The remaining notes are on the crystal's structure and ground state.", "Another structure of this formula, one from Alexandria in space group Cmcm, lies 40 meV per atom below the crystal."]}, "run_times": {"this_property": ["Our DFT code, r²SCAN single point with Bader charges (6 atoms, 10×10×10 k-mesh): 10 s on 4 vCPUs (AMD EPYC)."]}}